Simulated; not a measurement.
{"formula": "Mn4Ga2CN", "space_group": "P-3m1", "property": "Bader charges", "method": {"name": "r²SCAN, with Bader's analysis of the density", "program": "our DFT code", "known_error": "In our tests on over 100 crystals, our DFT code's and VASP's mean charges of an element differed by 0.01 e in the median, and by about 0.3 e at most, in perchlorates, where our DFT code's match a calculation with all the electrons."}, "notes": ["Sites are numbered by element in the order of the structure's list, and are given only where an element's atoms differ by 0.05 e or more.", "A Bader charge is not an oxidation state: in a salt it's usually smaller, and in an alloy it also counts how the atoms share the space.", "Our own script averages the atoms' charges, and gives any maximum of the density on a bond between two like atoms of a non-metal or metalloid to those atoms.", "Electrons between the atoms, as in an electride, count as an atom's unless the density has a maximum there.", "The remaining notes are on the crystal's structure and ground state.", "r²SCAN can give a metal moments that are too large, or that the real one lacks, and can choose the wrong order.", "r²SCAN's large moments on Mn made several metals' volumes over 5% too large in our tests."], "structure": {"cell": {"a": 2.954, "c": 12.454}, "sites": [["Mn", "2d", "1/3", "2/3", 0.0839], ["Mn", "2d", "1/3", "2/3", 0.4125], ["Ga", "2d", "1/3", "2/3", 0.7523], ["C", "1a", 0, 0, 0], ["N", "1b", 0, 0, 0.5]], "relaxed_in": "r²SCAN", "starting_structure": "a calculated one from the Open Quantum Materials Database"}, "values": {"mean_charges_e": {"Mn": 0.92, "Ga": -0.34, "C": -1.38, "N": -1.59}, "charges_of_unlike_sites_e": {"Mn1": 0.85, "Mn2": 0.98}, "mean_basin_volumes_Å3": {"Mn": 10.1, "Ga": 17.0, "C": 9.8, "N": 10.1}}, "ground_state": {"method": "r²SCAN", "program": "our DFT code", "energy_above_hull_meV_per_atom": 41, "magnetic_order": "antiferromagnetic"}, "run_times": {"this_property": ["Our DFT code, r²SCAN single point with Bader charges (16 atoms, 578 k-points, spin-polarised): 26 s on 16 vCPUs (AMD EPYC)."]}}